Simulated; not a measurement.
{"formula": "BaFe(SO4)2", "space_group": "P-1", "property": "phonon spectrum", "method": {"name": "harmonic phonons by finite displacements in r²SCAN+U", "program": "The DFT code for the forces and phonopy 4.13 for the dynamical matrices, with our own scripts for the force constants, their interpolation and the sums", "known_error": "In our tests of r²SCAN on magnetic insulators, mostly with a U, the highest optical frequency at Γ, without any longitudinal shift, was typically 1% from the measured one and at worst 35% (17 crystals), and the entropy, which lacks the spins' part, up to 22% too low (4). Those tests had phonopy's usual interpolation, and not this one, which hasn't been tested against measurement. It's least sure for the softest sound waves, which it can make too stiff or too soft, and so for the displacements, above all in layers, chains or molecules."}, "notes": ["The force constants are from frozen waves at 8 distinct wavevectors, on a superlattice that is at least 9 Å across.", "The LO–TO splitting is from Born charges and ε∞ found by perturbation theory with PBEsol+U, on the crystal as relaxed in PBEsol+U, with a U of 3.5 eV on Fe, so the longitudinal modes and the highest frequency are less sure than the rest.", "The optical frequencies at Γ are without the shift of the longitudinal modes.", "On a superlattice under 10 Å across the displacements may be off by 5% or more, since it has few of the long waves on which they rest.", "The sums over the modes are given whether or not the crystal survives to each temperature, and leave out anharmonicity, thermal expansion and the spins' part.", "An instability between the calculated wavevectors could be missed, as could a weak one to a uniform strain.", "The Debye temperature is that of a Debye spectrum with the same mean frequency, and can lie far from the usual one, which rests on the sound waves.", "Wavevectors q are in the reciprocal axes of the conventional cell.", "The remaining notes are on the crystal's structure and ground state.", "In our tests on oxides, the gap in r²SCAN with a U missed measured ones by 0.5 eV on average, and was about as often too wide as too narrow.", "r²SCAN+U can choose the wrong magnetic order, or give one to a crystal that really has none.", "With a U, an order of the d orbitals can distort a crystal far more than it really does."], "caution": "Some of these results are doubtful; see the notes after them.", "values": {"has_imaginary_modes": false, "highest_frequency_cm-1": 1227, "optical_frequencies_at_gamma_cm-1": [89, 91, 101, 107, 124, 127, 130, 152, 168, 187, 192, 207, 222, 245, 301, 441, 444, 446, 451, 588, 604, 622, 623, 625, 629, 1003, 1005, 1076, 1077, 1096, 1116, 1124, 1168], "highest_longitudinal_frequency_at_gamma_cm-1": 1219, "frequencies_at_zone_boundary_cm-1": {"q = (0, 0, 1/2)": [51, 52, 67, 69, 91, 96, 99, 106, 149, 151, 152, 154, 172, 177, 222, 240, 246, 333, 438, 445, 447, 451, 604, 606, 619, 622, 625, 632, 1003, 1005, 1075, 1092, 1116, 1123, 1168, 1169], "q = (1/2, 1/2, 0)": [62, 73, 86, 96, 100, 115, 130, 138, 141, 147, 159, 175, 179, 198, 222, 226, 258, 275, 440, 445, 452, 452, 589, 595, 621, 626, 638, 639, 997, 999, 1090, 1100, 1117, 1120, 1148, 1214], "q = (0, 1/2, 0)": [63, 75, 84, 99, 104, 115, 127, 140, 141, 141, 157, 174, 180, 197, 221, 227, 241, 285, 441, 442, 453, 455, 588, 594, 621, 629, 636, 639, 998, 1000, 1083, 1103, 1109, 1121, 1145, 1216], "q = (1/2, 0, 0)": [63, 73, 85, 102, 105, 117, 128, 138, 140, 144, 155, 176, 178, 203, 224, 228, 234, 289, 439, 443, 453, 453, 589, 593, 624, 631, 633, 635, 998, 1000, 1084, 1098, 1100, 1115, 1155, 1227], "q = (1/2, 0, 1/2)": [68, 84, 87, 88, 108, 114, 120, 130, 139, 158, 161, 182, 183, 190, 224, 226, 236, 279, 441, 444, 445, 462, 589, 593, 623, 627, 633, 638, 998, 1000, 1080, 1093, 1106, 1112, 1169, 1213], "q = (0, 1/2, 1/2)": [68, 83, 85, 87, 108, 111, 125, 129, 140, 162, 163, 178, 186, 188, 212, 216, 250, 277, 443, 446, 446, 459, 587, 595, 622, 628, 632, 642, 998, 1000, 1086, 1094, 1104, 1133, 1152, 1204], "q = (1/2, 1/2, 1/2)": [68, 84, 86, 87, 112, 114, 119, 126, 142, 160, 169, 179, 180, 198, 211, 213, 261, 275, 442, 444, 446, 461, 588, 595, 621, 626, 631, 643, 997, 999, 1092, 1100, 1117, 1123, 1148, 1204]}, "dispersion_cm-1": {"(ζ, 0, 0)": {"ζ = 0": [0, 0, 0, 90, 97, 101, 107, 124, 129, 137, 152, 169, 187, 192, 216, 245, 269, 303, 442, 444, 446, 451, 588, 604, 622, 625, 629, 636, 1003, 1005, 1076, 1079, 1096, 1116, 1168, 1219], "ζ = 1/4*": [47, 53, 79, 98, 105, 116, 119, 132, 134, 142, 148, 163, 180, 185, 227, 236, 256, 294, 441, 445, 448, 451, 586, 600, 622, 628, 632, 636, 1001, 1002, 1078, 1087, 1101, 1134, 1145, 1224], "ζ = 1/2": [63, 73, 85, 102, 105, 117, 128, 138, 140, 144, 155, 176, 178, 203, 224, 228, 234, 289, 439, 443, 453, 453, 589, 593, 624, 631, 633, 635, 998, 1000, 1084, 1098, 1100, 1115, 1155, 1227]}, "(0, ζ, 0)": {"ζ = 0": [0, 0, 0, 89, 100, 101, 107, 125, 129, 134, 152, 169, 187, 192, 218, 245, 271, 302, 442, 444, 447, 451, 588, 604, 622, 624, 625, 640, 1003, 1005, 1076, 1080, 1115, 1116, 1168, 1202], "ζ = 1/4*": [47, 54, 79, 98, 107, 113, 115, 129, 136, 143, 150, 162, 180, 187, 223, 234, 263, 291, 442, 444, 449, 452, 585, 600, 621, 626, 631, 641, 1001, 1003, 1077, 1095, 1112, 1131, 1142, 1211], "ζ = 1/2": [63, 75, 84, 99, 104, 115, 127, 140, 141, 141, 157, 174, 180, 197, 221, 227, 241, 285, 441, 442, 453, 455, 588, 594, 621, 629, 636, 639, 998, 1000, 1083, 1103, 1109, 1121, 1145, 1216]}, "(0, 0, ζ)": {"ζ = 0": [0, 0, 0, 89, 91, 101, 107, 126, 128, 152, 158, 176, 187, 192, 207, 222, 245, 332, 441, 444, 446, 451, 603, 604, 622, 623, 625, 629, 1003, 1005, 1076, 1091, 1116, 1121, 1162, 1168], "ζ = 1/4*": [31, 32, 49, 79, 81, 101, 107, 129, 134, 136, 169, 172, 175, 177, 217, 233, 245, 333, 440, 443, 449, 449, 604, 605, 620, 623, 625, 631, 1003, 1004, 1076, 1091, 1116, 1122, 1165, 1169], "ζ = 1/2": [51, 52, 67, 69, 91, 96, 99, 106, 149, 151, 152, 154, 172, 177, 222, 240, 246, 333, 438, 445, 447, 451, 604, 606, 619, 622, 625, 632, 1003, 1005, 1075, 1092, 1116, 1123, 1168, 1169]}}, "density_of_states": {"bin_width_cm-1": 100, "percent_of_modes": [11, 28, 11, 0, 11, 5, 12, 0, 0, 3, 7, 10, 2]}, "mean_frequency_cm-1": 473, "mean_frequency_by_element_cm-1": {"Ba": 91, "Fe": 198, "S": 686, "O": 501}, "debye_temperature_of_the_mean_frequency_K": 907, "widest_gap_cm-1": 351, "branch_groups": [{"branches": 18, "range_cm-1": [0, 334], "kinetic_energy_percent": {"O": 56, "Ba": 17, "Fe": 16, "S": 11}}, {"branches": 4, "range_cm-1": [438, 462], "kinetic_energy_percent": {"O": 99}}, {"branches": 2, "range_cm-1": [584, 606], "kinetic_energy_percent": {"O": 79, "S": 21}}, {"branches": 4, "range_cm-1": [619, 646], "kinetic_energy_percent": {"O": 75, "S": 24}}, {"branches": 2, "range_cm-1": [997, 1005], "kinetic_energy_percent": {"O": 99}}, {"branches": 6, "range_cm-1": [1075, 1227], "kinetic_energy_percent": {"O": 56, "S": 44}}], "zero_point_energy_meV_per_atom": 87.9, "vibrational_free_energy_meV_per_atom": {"50 K": 88, "100 K": 86, "200 K": 75, "298 K": 58, "600 K": -27, "1000 K": -191}, "vibrational_entropy_J_per_K_mol_atoms": {"50 K": 1.9, "100 K": 6.2, "200 K": 13.9, "298 K": 19.9, "600 K": 33.4, "1000 K": 44.9}, "isochoric_heat_capacity_J_per_K_mol_atoms": {"50 K": 4.0, "100 K": 8.7, "200 K": 13.5, "298 K": 16.6, "600 K": 21.5, "1000 K": 23.5}, "isochoric_specific_heat_at_298_K_J_per_g_K": 0.518, "mean_on_site_force_constant_N_per_m": {"Ba": 80, "Fe": 158, "S": 1236, "O": 359}, "rms_displacement_along_one_axis_at_298_K_Å": {"Ba": 0.096, "Fe": 0.088, "S": 0.084, "O": 0.113}, "rms_displacement_along_one_axis_at_0_K_Å": {"Ba": 0.039, "Fe": 0.044, "S": 0.042, "O": 0.064}, "rms_displacement_by_axis_at_298_K_Å": {"Ba": {"a": 0.098, "b": 0.098, "c": 0.092}, "Fe": {"a": 0.09, "b": 0.089, "c": 0.083}, "S": {"a": 0.079, "b": 0.079, "c": 0.091}, "O": {"a": 0.11, "b": 0.109, "c": 0.12}}}, "structure": {"cell": {"a": 4.974, "b": 4.979, "c": 7.618, "alpha": 89.46, "beta": 89.02, "gamma": 60.33}, "sites": [["Ba", "1a", 0, 0, 0], ["Fe", "1b", 0, 0, 0.5], ["S", "2i", 0.3289, 0.3357, 0.2626], ["O", "2i", 0.0765, 0.6403, 0.321], ["O", "2i", 0.2705, 0.0848, 0.3236], ["O", "2i", 0.3327, 0.3322, 0.0675], ["O", "2i", 0.3678, 0.7191, 0.678]], "relaxed_in": "r²SCAN+U (U = 2.5 eV on Fe)", "starting_structure": "a calculated one, made by putting other elements into a structure from the Materials Project or the Crystallography Open Database and relaxing it with the learned potential PET-OMat"}, "ground_state": {"method": "r²SCAN+U", "program": "dft", "energy_above_hull_meV_per_atom": 17, "magnetic_order": "antiferromagnetic", "kind_of_order_is_decided_in_this_method": false}, "notes_on_the_results": {"notes": ["For the interpolation, each force constant, apart from the dipoles' part, which is summed by Ewald's method, is shared among its pair's periodic images, with weights that fall as the seventh power of their distance, and the shares are then adjusted to meet Born and Huang's conditions of rotational invariance and zero stress. That leaves the modes at the superlattice's own wavevectors as they were calculated.", "The zone's boundary is listed only where a wave doubles the cell. The softest mode there has 67% of its kinetic energy on Ba and 25% on O. Ba moves furthest.", "The forces are those of its calculated antiferromagnetic order at 0 K.", "Its d or f orbitals are ordered, and how its modes split depends on which of their states the search found.", "The dispersion's lines are in the reciprocal axes of the conventional cell, and run from Γ up to the wave that doubles the primitive cell. A point with * is interpolated, which is least sure for the lowest branches, and can make a real mode imaginary, or an imaginary one real. At ζ = 0 the longitudinal modes have their shift for that direction. On a superlattice under 10 Å across, a low mode with * can be off by half or more, as one was in our test of HfVGe.", "The remaining notes are on the crystal's structure and ground state.", "The crystal's relaxation began in space group P-3 with 12 atoms in the primitive cell, and didn't keep that symmetry.", "The magnetic order is undecided, since the lowest states are too close to rank with confidence.", "The gap depends on the order: in r²SCAN+U and on the same k-points, another state, with a net moment of 4.0 μB per formula unit, has a gap that is 0.10 eV narrower."]}, "run_times": {"this_property": ["r²SCAN+U single point, 178 runs (spin-polarised): from 25 s (24 atoms, 72 k-points) to 1.9 min (48 atoms, 36 k-points) on 16 vCPUs (AMD EPYC), summing to 3.3 h.", "PBEsol+U single point, 4 runs (24 atoms, spin-polarised): from 12 s (18 k-points, light settings) to 32 s (32 k-points) on 4 vCPUs (AMD EPYC), summing to 85 s.", "PBEsol+U single point (24 atoms, 128 k-points, spin-polarised): 24 s on 16 vCPUs (AMD EPYC).", "PBEsol+U search for the lowest filling of the orbitals, 2 runs (24 atoms, 8 k-points, spin-polarised, light settings): 13 to 71 s each on 4 vCPUs (AMD EPYC).", "PBEsol+U relaxation (24 atoms, 32 k-points, spin-polarised, 7 steps): 17 s on 16 vCPUs (AMD EPYC).", "PBEsol+U single point with band energies, 2 runs (24 atoms, 128 k-points, spin-polarised): 29 s (bands at 74 k-points) and 44 s (bands at 131 k-points) on 16 vCPUs (AMD EPYC).", "PBEsol+U DFPT permittivity and Born charges with their ground state (24 atoms, 32 k-points, further k-points of its own for the field's response, spin-polarised): 1.8 min on 16 vCPUs (AMD EPYC).", "phonopy, phonon spectrum and thermal properties from given force constants (12 atoms): 6 s on 4 vCPUs (AMD EPYC).", "phonopy, phonon spectrum and thermal properties from given force constants (12 atoms): 28 s on 1 vCPU (Intel Xeon).", "phonopy, phonon density of states from given force constants (12 atoms): 11 s on 1 vCPU (Intel Xeon).", "phonopy, phonon dispersion from given force constants (12 atoms): 1 s on 1 vCPU (Intel Xeon).", "Together these used 53 vCPU-hours."]}}